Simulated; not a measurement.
{"formula": "Cu2MoSe4", "space_group": "P-42m", "property": "effective masses", "method": {"name": "r²SCAN+rVV10 without spin–orbit coupling or phonons, as the bare bands' conductivity masses, averaged over each edge's carriers at 300 K", "program": "The DFT code and BoltzTraP2 26.3.1", "known_error": "In our tests against HSE06 with spin–orbit coupling, r²SCAN's mean masses were 8% off for the electrons of 12 semiconductors and 13% off for the holes of nine, which were mostly too light."}, "notes": ["A carrier's mass is the harmonic mean over directions.", "The distance to the next band is the least at one k-point, among the states within 0.1 eV of the edge.", "Spin–orbit coupling splits a degenerate valence top, and can make the holes' density-of-states mass lighter.", "The remaining notes are on the crystal's structure and ground state.", "r²SCAN+rVV10 puts Cu's and Ag's filled d levels too high, so such a compound's gap is typically 0.6 to 1.1 eV too narrow, and can close."], "values": {"electron_mass_mₑ": 1.1, "electron_masses_by_direction_mₑ": {"in the ab plane": 1.4, "along c": 0.7}, "electron_density_of_states_mass_mₑ": 1.7, "effective_density_of_conduction_states_at_300_K_per_cm3": 5.7e+19, "conduction_bottom_at": "X", "distance_to_the_next_conduction_band_eV": 0.36, "hole_mass_mₑ": 1.0, "hole_masses_by_direction_mₑ": {"in the ab plane": 0.95, "along c": 1.1}, "hole_density_of_states_mass_mₑ": 2.2, "effective_density_of_valence_states_at_300_K_per_cm3": 8.1e+19, "valence_top_at": "A", "distance_to_the_next_valence_band_eV": 0.0}, "structure": {"cell": {"a": 5.497, "c": 5.48}, "sites": [["Cu", "2e", 0.5, 0, 0], ["Mo", "1a", 0, 0, 0], ["Se", "4n", 0.2441, 0.2441, 0.2566]], "relaxed_in": "r²SCAN+rVV10", "starting_structure": "a calculated one from the Alexandria database"}, "ground_state": {"method": "r²SCAN+rVV10", "program": "dft", "energy_above_hull_meV_per_atom": 45, "magnetic_order": "none"}, "notes_on_the_results": {"notes": ["Two bands meet at the valence top, to within 5 meV.", "The remaining notes are on the crystal's structure and ground state.", "Another structure of this formula, one built by analogy with a form of Cu₂WSe₄, in space group I-42m, lies 8 meV per atom below the crystal."]}, "run_times": {"this_property": ["r²SCAN+rVV10 single point with band energies, 3 runs (7 atoms, 128 k-points): from 10 s (bands at 1 k-point) to 18 s (bands at 58 k-points) on 4 vCPUs (AMD EPYC), summing to 44 s.", "r²SCAN+rVV10 single point with band energies, 4 runs (7 atoms, 128 k-points): from 13 s (bands at 229 k-points) to 18 s (bands at 320 k-points) on 16 vCPUs (AMD EPYC), summing to 62 s.", "BoltzTraP2, band interpolation and Boltzmann transport (7 atoms, 5 bands, 537 irreducible k-points): 16 s on 4 vCPUs (AMD EPYC).", "Together these used 21 vCPU-minutes."]}}